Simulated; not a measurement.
{"formula": "NaNi4(CO3)3(OH)3·3H2O", "space_group": "P6_3", "property": "a calculation that gave no result", "of": {"calculation": "magnetocrystalline anisotropy", "settings": {"functional": "r2SCAN", "self-consistent": false}}, "method": {"name": "magnetocrystalline anisotropy, for the crystal as relaxed in r²SCAN+U+rVV10 (U = 2.4 eV on Ni)", "program": "dft"}, "notes": ["The remaining notes are on the crystal's structure and ground state.", "In our tests on oxides of divalent Mn or Ni, the gap in r²SCAN with a U was mostly too narrow, by up to 1.8 eV.", "r²SCAN+U+rVV10 can choose the wrong magnetic order, or give one to a crystal that really has none."], "structure": {"cell": {"a": 10.271, "c": 6.052}, "sites": [["Na", "2a", 0, 0, -0.0029], ["Ni", "2b", "1/3", "2/3", 0.2364], ["Ni", "6c", 0.0024, 0.4878, 0.1247], ["H", "6c", 0.0283, 0.2396, 0.2193], ["H", "6c", 0.083, 0.8048, 0.2434], ["H", "6c", 0.1628, 0.4437, 0.4415], ["C", "6c", 0.2175, 0.7816, 0.8669], ["O", "6c", 0.086, 0.4217, 0.8662], ["O", "6c", 0.0923, 0.1965, 0.2492], ["O", "6c", 0.139, 0.5187, 0.3892], ["O", "6c", 0.1369, 0.7343, 0.6934], ["O", "6c", 0.1823, 0.702, 0.0453]], "relaxed_in": "r²SCAN+U+rVV10 (U = 2.4 eV on Ni)", "starting_structure": "a measured one from the Crystallography Open Database"}, "ground_state": {"method": "r²SCAN+U+rVV10", "program": "dft", "energy_above_hull_meV_per_atom": 6, "magnetic_order": "antiferromagnetic"}, "notes_on_the_results": {"notes": ["The anisotropy is not settled, since the spins' response to spin–orbit coupling comes out unstable. An unstable response may be the method's fault, or the calculated collinear order may be no minimum."]}, "run_times": {"this_calculation": ["r²SCAN single point with force-theorem magnetic anisotropy, stopped by an error, 3 runs (64 atoms, 36 k-points, spin-polarised): 3.1 to 7.5 min each on 16 vCPUs (AMD EPYC), summing to 15 min."]}}